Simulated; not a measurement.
{"formula": "Sr3Fe3TaSi2O14", "space_group": "P321", "property": "band gap", "method": {"name": "HSE06, without phonons or spin–orbit coupling, but for the values that name the coupling", "program": "dft", "known_error": "In our tests on 44 magnetic insulators of 3d metals, HSE06 missed the measured gap, mostly an edge of absorption, by 0.7 eV on average, and was usually too wide."}, "notes": ["The least direct gap is taken within one spin.", "Excitations within a partly filled d shell can absorb light far below this gap.", "That is with the moments along c, and is only an estimate, since a magnet's band edges may be other states in the two methods.", "The remaining notes are on the crystal's structure and ground state.", "r²SCAN+U can choose the wrong magnetic order, or give one to a crystal that really has none."], "caution": "The crystal's structure or ground state is in some doubt; see the notes after the results.", "values": {"band_gap_eV": 4.12, "gap_type": "between opposite spins", "valence_top_at": "L", "conduction_bottom_at": "M", "least_direct_gap_eV": 4.32, "least_direct_gap_at": "L", "band_gap_with_spin_orbit_eV": 4.11, "sizes_of_the_largest_moments_within_atomic_spheres_μB": {"Fe": 3.87, "O": 0.16}}, "structure": {"cell": {"a": 8.324, "c": 5.15}, "sites": [["Sr", "3e", 0.4303, 0, 0], ["Fe", "3f", 0.7515, 0, 0.5], ["Ta", "1a", 0, 0, 0], ["Si", "2d", "1/3", "2/3", 0.4608], ["O", "2d", "1/3", "2/3", 0.7716], ["O", "6g", 0.0859, 0.2193, 0.7706], ["O", "6g", 0.1671, 0.6923, 0.3292]], "relaxed_in": "r²SCAN+U (U = 2.5 eV on Fe)", "starting_structure": "a calculated one from the Materials Cloud three-dimensional crystals database, as copied in the data set Massive Atomic Diversity"}, "ground_state": {"method": "r²SCAN+U", "program": "dft", "energy_above_hull_meV_per_atom": 10, "band_gap_eV": 3.01, "band_gap_with_spin_orbit_eV": 3.0, "magnetic_order": "ferrimagnetic", "kind_of_order_is_decided_in_this_method": false}, "notes_on_the_results": {"notes": ["The valence top is in the majority spin, and the conduction bottom in the other.", "The gap with spin–orbit coupling is HSE06's, less the 0.01 eV that the coupling takes from the gap in r²SCAN+U on this structure.", "The remaining notes are on the crystal's structure and ground state.", "The magnetic order is undecided, since most of the net moment is that of Fe spins, alone or in chains or layers, on which the other spins' couplings largely cancel, and no order was obtained that differs only in that these alternate.", "A non-collinear magnetic order, of which none was calculated, is likely to be lower."]}, "run_times": {"this_property": ["HSE06 single point with band energies (23 atoms, 36 k-points, bands at 2 k-points, spin-polarised): 4.4 min on 16 vCPUs (AMD EPYC)."]}}